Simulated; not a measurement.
{"formula": "CaZn5Al2", "space_group": "Immm", "property": "orbital make-up of the electronic states", "method": {"name": "r²SCAN, with Löwdin's projections of the states", "program": "our DFT code", "known_error": "In our tests on 61 crystals, our DFT code and VASP agreed within 0.05 eV on a centre and 1 point on a share nine times in ten, but another choice of orbitals often changes a share by 10 to 60% of itself, and typically moves a centre by 0.1 eV, or by 0.3 for an early metal's d and 0.7 for a metal's p."}, "notes": ["Our DFT code projects the states on free atoms' orbitals, made orthogonal by Löwdin's method, and our own script averages over energy, so counts and shares are approximate.", "A shell's centre is the mean energy of the middle 80% of its filled states, over all its element's atoms, and its marks are the means around their 10% and 90% points. Its count includes its share of the bonds, so a formally empty shell has one too.", "In our tests against measurement (in arXiv:1505.05245 and arXiv:2007.11150), r²SCAN put the d states of Zn and Cd 1.6 to 3.2 eV too high.", "Energies are from the Fermi level, and states are counted down to −17 eV. A shell may have gaps between its marks, so its centre is a mean and needn't be a level. Weight in a distant band can pull a mark far out, and the centre too.", "Densities of states are of both spins, and are converged to about 5%, except beside narrow peaks and in dips. Those at the Fermi level are averaged over about 0.1 eV, so beside a steep edge they take in its tail.", "The empty d shell of Ca is projected on for the shares, and not for the counts.", "The d shell of Ca is wide enough to take in part of the neighbours' states, so its weight at the Fermi level can be too high."], "caution": "Some of these results are doubtful; see the notes after them.", "structure": {"cell": {"a": 4.026, "b": 7.004, "c": 10.075}, "sites": [["Ca", "2a", 0, 0, 0], ["Zn", "2d", 0.5, 0, 0.5], ["Zn", "8l", 0, 0.1841, 0.3695], ["Al", "4j", 0.5, 0, 0.2514]], "relaxed_in": "r²SCAN", "starting_structure": "a calculated one from the Alexandria database"}, "values": {"filled_shells": {"Zn 3d": {"electrons_per_atom": 10.0, "centre_eV": -7.72, "lower_mark_eV": -8.3, "upper_mark_eV": -7.3}, "Al 3p": {"electrons_per_atom": 3.4, "centre_eV": -2.98, "lower_mark_eV": -7.3, "upper_mark_eV": -0.7}}, "states_at_the_fermi_level_per_eV_per_atom": 0.25, "mean_states_per_eV_per_atom_in_ranges_from_the_fermi_level": {"−1.5 to 0 eV": 0.34, "−0.3 to 0 eV": 0.25, "0 to 0.3 eV": 0.27, "0 to 1.5 eV": 0.23}, "shares_at_the_fermi_level_percent": {"Al 3p": 37, "Ca 3d": 15, "Zn 3d": 2, "the rest": 46}, "states_at_the_fermi_level_per_eV_per_atom_of_its_element": {"Ca 3d": 0.3, "Zn 3d": 0.008, "Al 3p": 0.37}}, "ground_state": {"method": "r²SCAN", "program": "our DFT code", "energy_above_hull_meV_per_atom": 79, "magnetic_order": "none"}, "notes_on_the_results": {"notes": ["Within 1.5 eV of the Fermi level the density of states, per eV and atom and averaged over about 0.1 eV, is highest (0.41) at −1.45 eV. Within 1.5 eV of the Fermi level it is lowest (0.17) at +1.35 eV.", "The rest of the states lies in shells that aren't named, such as most elements' outer s, or in no orbital, as between the atoms. At the Fermi level it is so large that the named shells are a poor description. Most metals' empty p shells aren't projected on, so their neighbours' counts and shares take in part of that weight."]}, "run_times": {"this_property": ["Our DFT code, r²SCAN single point with density of states, 2 runs (8 atoms, 10×10×10 k-mesh, 19×19×19 k-mesh for the density of states): 31 to 39 s each on 16 vCPUs (AMD EPYC).", "Of these, the runs added for the analysis of the shells (methods run: r²SCAN) used 10 vCPU-minutes.", "Of these, the runs added for the analysis of the Fermi level (methods run: r²SCAN) used 8.3 vCPU-minutes.", "A calculation may also rest on runs that weren't added for it."]}}